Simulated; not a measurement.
{"formula": "LaMg4Pt2", "space_group": "P4_2/mnm", "property": "relaxed structure and formation energy", "method": {"name": "r²SCAN", "program": "our DFT code", "known_error": "On alloys and other crystals with few anions or none in our tests, it missed measured formation enthalpies by 0.05 eV per atom and volumes by 1.5% on average. Its competing phases and elements may have used any of our builds. Put on one zero, their energies agreed within 0.13 meV per atom in nine of ten, but about one magnetic run in fifty ended in another state."}, "notes": ["DFT took every step of the relaxation. No distortion of lower symmetry was looked for, except any that an order of spins or orbitals brings, so the crystal may be unstable against one.", "The values with spin–orbit coupling rest on a further run, with no atom moved. All the others leave it out. In our tests on six compounds, our DFT code and VASP differed by 0.01 eV per atom on average in the coupling's effect on the formation energy.", "The hull is built from a list of measured and predicted phases of these elements, in the same method. Most of those were relaxed by a learned potential and then loosely by DFT, which in a few left the potential's cell as it was.", "In our tests the cohesive energies of 22 transition metals missed by 0.4 eV per atom on average, and a compound carries its elements' errors in proportion.", "The states at the Fermi level are averaged over about 0.1 eV.", "The formation energy is relative to double hcp La, hcp Mg and fcc Pt.", "Our list of phases has no other structure of this formula, so none was compared."], "caution": "Some of these results are doubtful; see the notes after them.", "values": {"formation_energy_eV_per_atom": -0.754, "energy_above_hull_meV_per_atom": 11, "cohesive_energy_eV_per_atom": 3.92, "band_gap_eV": 0.0, "states_at_fermi_level_per_eV_per_atom": 0.49, "unenhanced_sommerfeld_coefficient_mJ_per_K2_per_mol_of_atoms": 1.15, "density_g_per_cm3": 7.11, "volume_Å3_per_atom": 20.91, "magnetic_order": "none", "formation_energy_with_spin_orbit_eV_per_atom": -0.736, "band_gap_with_spin_orbit_eV": 0.0, "states_at_fermi_level_with_spin_orbit_per_eV_per_atom": 0.49, "dimensions_of_bonding": 3, "is_polar": false, "nearest_neighbours_Å": {"Mg–Pt": 2.72, "La–Pt": 3.1}, "neighbours": {"La": "6 Pt (2 at 3.10 and 4 at 3.45 Å) and 12 Mg (8 at 3.59 and 4 at 3.61 Å)", "Mg": "3 Pt at 2.72 Å, 6 Mg (1 at 2.86, 1 at 3.01 and 4 at 3.07 Å) and 3 La (2 at 3.59 and 1 at 3.61 Å)", "Pt": "6 Mg at 2.72 Å and 3 La (1 at 3.10 and 2 at 3.45 Å)"}, "lowest_mixture_of_other_formulas": [{"formula": "Mg3Pt", "space_group": "P6_3cm", "share_of_atoms": 0.571, "formation_energy_eV_per_atom": -0.62, "structure_is_from": "the Materials Project"}, {"formula": "LaMgPt", "space_group": "P-62m", "share_of_atoms": 0.429, "formation_energy_eV_per_atom": -0.959, "structure_is_by_analogy": true}], "energy_above_that_mixture_meV_per_atom": 11}, "structure": {"cell": {"a": 8.129, "c": 4.43}, "sites": [["La", "2a", 0, 0, 0], ["Mg", "8i", 0.1635, 0.5874, 0], ["Pt", "4f", 0.2698, 0.2698, 0]], "relaxed_in": "r²SCAN", "before_relaxation": {"source": "a calculated one from the Alexandria database", "space_group": "P4_2/mnm", "cell": {"a": 8.114, "c": 4.505}, "sites": [["La", "2a", 0, 0, 0], ["Mg", "8i", 0.1636, 0.5872, 0], ["Pt", "4f", 0.2666, 0.2666, 0]]}}, "notes_on_the_results": {"notes": ["Started from a learned potential's guess instead, DFT relaxes the crystal into another form, which isn't clearly lower.", "The relaxed crystal is itself among the listed phases, one from Alexandria.", "No lower state came from starting with parallel spins."]}, "run_times": {"relaxation_and_ground_state": ["The learned potential PET-MAD, first guess at the structure, which DFT may not use (14 atoms): 15 s on 4 vCPUs (Intel Xeon).", "Our DFT code, r²SCAN single point, 10 runs (14 atoms): from 8 s (108 k-points, light settings) to 25 s (300 k-points) on 4 vCPUs, summing to 2.5 min.", "Our DFT code, r²SCAN relaxation, 2 runs (14 atoms, 4 steps): 10 s (48 k-points) and 17 s (160 k-points) on 4 vCPUs (AMD EPYC 9R45).", "Our DFT code, r²SCAN relaxation, 2 runs (14 atoms): 6 s (160 k-points, 5 steps) and 10 s (300 k-points, 4 steps) on 16 vCPUs (AMD EPYC).", "Our DFT code, r²SCAN single point with band energies (14 atoms, 160 k-points, bands at 103 k-points): 23 s on 4 vCPUs (Intel Xeon 6975P-C).", "Our DFT code, r²SCAN single point with density of states (14 atoms, 64 k-points, 512-point k-mesh for the density of states): 50 s on 4 vCPUs (Intel Xeon).", "Our DFT code, r²SCAN+SOC single point with density of states (14 atoms, 64 k-points, 512-point k-mesh for the density of states): 4 s on one H100 GPU.", "Together these used 22 vCPU-minutes and 4 s of an H100."]}}